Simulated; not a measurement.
{"formula": "Mn2Fe3Nb(PO4)6", "space_group": "R3", "property": "band gap and magnetic moments under pressure", "method": {"name": "r²SCAN+U (U = 1.7 eV on Mn and 2.5 eV on Fe), from cells of slightly less and more volume with the shape and atoms relaxed, at 0 K", "program": "dft", "known_error": "In our tests of r²SCAN on nine mostly stiff crystals without moments, the gap's dE/d ln V was on average 1.0 eV from the measured one and its dE/dP 7 meV per GPa, though a soft crystal's error per GPa can be many times that, and those tests say nothing of a magnet's slopes."}, "notes": ["The remaining notes are on the crystal's structure and ground state.", "In our tests on oxides, the gap in r²SCAN with a U missed measured ones by 0.5 eV on average, and was about as often too wide as too narrow.", "r²SCAN+U can choose the wrong magnetic order, or give one to a crystal that really has none."], "caution": "Some of these results are doubtful; see the notes after them.", "structure": {"cell": {"a": 8.616, "c": 21.07}, "sites": [["Mn", "3a", 0, 0, -0.0003], ["Mn", "3a", 0, 0, 0.4959], ["Fe", "3a", 0, 0, 0.1423], ["Fe", "3a", 0, 0, 0.3503], ["Fe", "3a", 0, 0, 0.6398], ["Nb", "3a", 0, 0, 0.8508], ["P", "9b", 0.0035, 0.7105, 0.2457], ["P", "9b", 0.0362, 0.369, 0.4093], ["O", "9b", 0.0073, 0.1917, 0.8026], ["O", "9b", 0.0116, 0.8307, 0.9154], ["O", "9b", 0.0249, 0.1877, 0.4189], ["O", "9b", 0.1394, 0.6729, 0.9729], ["O", "9b", 0.1378, 0.4693, 0.351], ["O", "9b", 0.1427, 0.6751, 0.8525], ["O", "9b", 0.166, 0.4839, 0.7403], ["O", "9b", 0.1695, 0.6893, 0.24]], "relaxed_in": "r²SCAN+U (U = 1.7 eV on Mn and 2.5 eV on Fe)", "starting_structure": "a calculated one from the Materials Project"}, "values": {"gap_slope_with_pressure_meV_per_GPa": null, "gap_slope_with_log_volume_eV": null, "least_direct_gap_slope_with_log_volume_eV": null, "log_moment_slope_with_log_volume": 0.07, "hydrostatic_bulk_modulus_GPa": 132}, "ground_state": {"method": "r²SCAN+U", "program": "dft", "energy_above_hull_meV_per_atom": 7, "band_gap_eV": 2.42, "magnetic_order": "ferrimagnetic"}, "notes_on_the_results": {"notes": ["With 2% less and more volume (steps of 0.02 in ln V), and the shape and atoms relaxed, in the same magnetic order, the pressure changes by +2.73 and −2.54 GPa, which is a bulk modulus of 132 GPa. Each 1% of volume changes a by 0.29% and c by 0.42%.", "The r²SCAN+U gap changes by −97 meV when squeezed and by +74 meV when stretched. Those make no single slope. The squeezed side alone gives a dE/d ln V of 4.86 eV and the stretched side 3.71, and neither counts as a result.", "The least direct gap changes by −97 meV when squeezed and by +74 meV when stretched. Those make no single slope. The squeezed side alone gives a dE/d ln V of 4.86 eV and the stretched side 3.71, and neither counts as a result.", "The integral of the spin density's size, which is 0.68 μB per atom, changes by −0.15% when squeezed and by +0.14% when stretched, so d ln m/d ln V is 0.07. The net moment doesn't change."]}, "run_times": {"this_property": ["r²SCAN+U relaxation in a fixed cell, 5 runs (36 atoms, 98 k-points, spin-polarised): from 85 s (4 steps) to 2.4 min (6 steps) on 16 vCPUs (AMD EPYC), summing to 8.5 min.", "r²SCAN+U single point with band energies, 3 runs (36 atoms, 98 k-points, spin-polarised): from 46 s (bands at 30 k-points) to 59 s (bands at 31 k-points) on 16 vCPUs (AMD EPYC), summing to 2.6 min.", "Together these used 3.0 vCPU-hours."]}}